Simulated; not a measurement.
{"formula": "LiRhS2", "space_group": "P-3m1", "property": "refractive index and optical absorption", "method": {"name": "r²SCAN by independent particles, moved to HSE06's gap, without excitons, local fields, phonons or spin–orbit coupling", "program": "dft", "known_error": "In our tests on 54 crystals with direct gaps over 1.2 eV, it missed the refractive index measured below the gap by 3% on average, while Abbe numbers were about a quarter too high, and absorption near the edge was often only half the measured."}, "notes": ["The onsets share the error of HSE06's gap. In our tests on 13 compounds of Ru, Rh or Os without moments, to which it gave under 2.3 eV, HSE06's gap was always wider than the measured one, by 0.35 eV on average.", "Coordinates of k are in the reciprocal axes of the conventional cell."], "values": {"refractive_index_at_long_wavelengths": 3.19, "electronic_permittivity": 10.2, "refractive_index_at_589_nm": 4.04, "refractive_index_at_589_nm_by_polarisation": {"across c": 4.15, "along c": 3.82}, "birefringence_at_long_wavelengths": 0.409, "birefringence_at_589_nm": 0.33, "abbe_number": null, "onset_of_direct_absorption_at_1_per_μm_eV": 2.2, "onset_above_band_gap_eV": 0.25, "onset_of_direct_absorption_at_10_per_μm_eV": 2.28, "direct_absorption_at_589_nm_per_μm": 0, "efficiency_of_an_ideal_solar_cell_0.5_μm_thick_by_direct_absorption_percent": 16.0}, "structure": {"cell": {"a": 3.562, "c": 5.719}, "sites": [["Li", "1a", 0, 0, 0], ["Rh", "1b", 0, 0, 0.5], ["S", "2d", "1/3", "2/3", 0.286]], "relaxed_in": "r²SCAN", "starting_structure": "a calculated one, made by putting other elements into a structure from the Materials Project or the Crystallography Open Database and relaxing it with the learned potential PET-OMat"}, "ground_state": {"method": "r²SCAN", "program": "dft", "energy_above_hull_meV_per_atom": 0, "magnetic_order": "none"}, "notes_on_the_results": {"notes": ["Every transition is moved up by 0.89 eV, which makes the least direct gap 2.19 eV, as in HSE06. The band gap in HSE06 is 1.95 eV, and without phonons nothing is absorbed between the two.", "The transition across r²SCAN's least direct gap, at a point near k = (0.24, 0.01, 0.32), is weak: its Kane energy 2|p|²/m is 0.46 eV, as a mean over polarisations (0.05 across c and 1.3 along c). The first transition at that point whose mean Kane energy is 1 eV or more lies 1.26 eV higher. But absorption is strong just above that gap, so the transition across the least direct gap doesn't describe the edge.", "The polarisations' onsets lie close together: their spread, from where one reaches 1 per μm to where all do, is 0.04 eV.", "Up to 9 eV, the mean ε₂, smoothed by 0.1 eV, has peaks of 11 at 2.5 eV, 13 at 3.6 eV, 6.9 at 6.0 eV and 6.3 at 7.9 eV.", "The mean index rises by 0.2148 from 656 to 486 nm, for an Abbe number of 14.2, which doesn't count, since the crystal absorbs at or near those wavelengths.", "Sunlight (AM1.5G) offers 15.8 mA/cm² above the band gap of 1.95 eV, of which a film 500 nm thick on a mirror, with no reflection at its front, absorbs 10.6 by direct transitions. With only the radiative loss of a perfect absorber with that gap, a film's efficiency would be 16.0%.", "The remaining notes are on the crystal's structure and ground state.", "At its size, the gap in r²SCAN is typically 20 to 40% too narrow, by our tests, and can be under half the real one."]}, "run_times": {"this_property": ["HSE06 single point with band energies (4 atoms, 288 k-points, bands at 6 k-points): 7 s on 16 vCPUs (AMD EPYC).", "r²SCAN single point with independent-particle optics (4 atoms, 288 k-points, 35 bands, k·p interpolation between the k-points): 8 s on 4 vCPUs (AMD EPYC).", "r²SCAN single point with independent-particle optics (4 atoms, 288 k-points, 1 k-point for the optics, 12 empty bands): 3 s on 4 vCPUs (AMD EPYC).", "Together these used 2.6 vCPU-minutes."]}}